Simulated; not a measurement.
{"material": "amorphous Ge₃₂As₂₈Se₄₀", "family": "selector and phase-change alloys", "design": {"base": "Ge", "second": "As", "second_percent": 28, "third": "Se", "third_percent": 40, "fourth": null, "fourth_percent": 0}, "nominal_atomic_percent": {"As": 28.0, "Ge": 32.0, "Se": 40.0}, "method": "One cell of this glass, which learned potentials quenched from the melt and DFT then relaxed. One cell's values scatter about the glass's. The melts were cooled under a load, which was chosen to bring six trial glasses near their measured densities. So fast a quench leaves more disorder than a real glass has, and the composition may really crystallise or unmix. VASP then calculated the cells in r²SCAN+rVV10 at one k-point, without spin. A learned potential proposes how the ions follow a strain or a field, and directions in which it slides are pinned. That can leave one cell's modulus a fifth too high. The moduli are Voigt's averages, an upper bound. Neighbours are counted within 0.4 Å of the sum of their covalent radii but not across four-membered rings, and their means are over the atoms. The mean bond length averages each kind of bond's median. The formation energy is from the elements' crystals and molecules, with no correction. The electrons' responses are plain r²SCAN's. The spectrum is of independent electrons on a finer mesh, with the empty bands raised by HSE06's shift. Tauc's line is fitted where α is 100,000 to 400,000 per cm. The index is at 1550 nm, from that spectrum alone. The index leaves out the defects' absorption, below the Tauc gap or under 0.25 eV in r²SCAN. A nearly gapless cell's index can be a fifth from the others'.", "check_against_measurements": {"summary": "Against measurements on chalcogenide films and glasses, this method's mean error, and its root-mean-square error in a change, were: density 3% low and 4% (32 cases, and 1 with no value); Young's modulus 14% low and 20% (32 cases); index 7% high and 11% (18 cases); dielectric constant κ 4% high and 24% (8 cases, and 2 with no value); Tauc gap 22% low and 29% (27 cases). Over amorphous materials of all sorts, they were 1% high and 2% for 50 bond lengths, and 1% high and 13% for 53 coordination numbers. Between like materials the Tauc gap did no better than predicting no change. There were too few cases to judge dielectric constant κ. No formation energy or thermal conductivity was compared.", "properties": {"density": {"bar": "met", "least_change_taken_as_resolved": "10%"}, "Young's modulus": {"bar": "missed, with an error in a change of 20%, against a bar of 13% and 44% for predicting no change", "least_change_taken_as_resolved": "22%"}, "refractive index": {"bar": "missed, with an error in a change of 11%, against a bar of 3.5% and 22% for predicting no change", "least_change_taken_as_resolved": "13%"}, "mean bond length": {"bar": "missed, with an error in a change of 2.7% among films, against a bar of 2% and 22% for predicting no change", "least_change_taken_as_resolved": "4%"}, "mean coordination number": {"bar": "missed, with an error in a change of 13% (15% among films), against a bar of 10% and 69% for predicting no change", "least_change_taken_as_resolved": "17%"}}, "failed": {"Tauc gap, between like materials": "an error in a change of 29%, against a bar of 9% and 24% for predicting no change"}}, "atoms_in_the_cell": {"As": 28, "Ge": 32, "Se": 40}, "density_g_per_cm3": 4.609, "youngs_modulus_gpa": 26.876, "mean_coordination": 2.92, "mean_bond_length_angstrom": 2.447, "formation_energy_ev_per_atom": -0.071, "static_dielectric_constant": 13.339, "refractive_index": 3.216, "tauc_gap_ev": 1.117, "bulk_modulus_gpa": 22.171, "shear_modulus_gpa": 10.353, "electronic_dielectric_constant": 9.367, "hse06_gap_between_levels_at_gamma_ev": 1.204, "failures": [], "structure_from_the_learned_potential": {"cubic_cell_side_angstrom": 13.991, "positions_angstrom": {"As": [[11.465, 13.284, 0.123], [12.151, 2.862, 0.958], [1.624, 1.391, 1.381], [1.699, 2.06, 10.55], [10.109, 11.328, 0.876], [7.261, 0.698, 11.482], [4.888, 0.11, 12.162], [10.835, 12.368, 11.91], [13.586, 10.078, 12.741], [5.705, 6.513, 5.022], [9.016, 7.352, 2.878], [5.806, 8.228, 8.777], [13.892, 1.388, 12.143], [6.899, 1.685, 9.222], [12.813, 3.221, 3.324], [12.154, 7.29, 1.06], [0.435, 3.067, 13.921], [8.832, 3.224, 9.142], [5.47, 9.86, 10.79], [7.951, 7.242, 9.435], [7.896, 12.811, 3.457], [8.762, 5.735, 0.994], [5.559, 5.012, 6.974], [11.344, 6.543, 3.266], [7.088, 6.186, 11.475], [5.211, 3.395, 9.646], [3.379, 3.945, 13.299], [0.811, 1.812, 3.664]], "Ge": [[13.952, 13.459, 3.69], [0.518, 10.394, 8.109], [13.687, 12.239, 13.926], [11.988, 9.902, 7.76], [7.294, 3.432, 2.972], [3.752, 2.628, 1.393], [12.164, 13.844, 6.484], [1.848, 6.406, 5.243], [1.081, 0.302, 8.813], [2.832, 11.512, 3.888], [4.301, 12.795, 10.133], [0.531, 7.738, 1.591], [11.01, 1.618, 3.711], [5.56, 13.314, 2.732], [7.2, 11.464, 5.452], [4.068, 2.312, 11.505], [8.535, 4.198, 11.387], [8.371, 7.42, 13.198], [1.521, 4.277, 9.334], [7.839, 5.198, 8.002], [11.444, 13.186, 8.779], [4.272, 2.685, 7.303], [8.108, 0.522, 5.261], [3.8, 6.096, 1.8], [4.099, 6.55, 8.271], [12.615, 8.08, 4.727], [13.293, 7.04, 8.712], [11.042, 5.031, 0.296], [7.959, 5.615, 4.341], [6.182, 8.596, 6.305], [11.448, 9.395, 13.856], [6.273, 9.456, 2.262]], "Se": [[6.411, 11.734, 9.62], [7.417, 2.685, 12.848], [0.801, 8.65, 3.837], [9.237, 1.966, 2.224], [0.657, 8.567, 9.82], [2.845, 7.987, 6.856], [13.273, 4.898, 9.72], [4.264, 4.178, 3.202], [8.366, 9.426, 5.907], [2.128, 4.05, 7.07], [3.853, 13.726, 4.293], [9.386, 5.702, 6.267], [3.977, 8.286, 2.558], [13.727, 12.41, 9.646], [10.241, 1.604, 6.003], [0.893, 12.287, 5.497], [6.65, 2.33, 5.106], [6.769, 9.056, 13.829], [5.703, 1.221, 1.243], [10.256, 11.133, 8.83], [13.732, 1.582, 7.373], [1.445, 5.592, 1.641], [4.917, 11.44, 1.43], [0.671, 11.833, 2.086], [4.977, 10.591, 5.78], [1.315, 13.5, 12.66], [3.071, 5.815, 10.314], [4.901, 5.777, 13.709], [7.546, 13.152, 7.107], [10.862, 4.494, 11.983], [13.479, 6.392, 6.296], [11.104, 7.796, 8.546], [1.477, 9.073, 13.885], [10.267, 8.397, 12.069], [3.232, 10.729, 10.783], [8.733, 11.844, 12.971], [10.57, 0.397, 10.65], [11.546, 10.052, 5.361], [11.59, 13.325, 3.342], [3.235, 13.55, 8.074]]}}, "structure_relaxed_by_dft": {"cubic_cell_side_angstrom": 13.979, "positions_angstrom": {"As": [[11.551, 13.333, 13.872], [11.945, 2.817, 0.906], [1.392, 1.302, 1.471], [1.952, 2.018, 10.744], [10.113, 11.448, 0.664], [7.514, 0.76, 11.347], [5.219, 0.043, 12.049], [10.994, 12.419, 11.608], [13.466, 10.095, 12.492], [5.749, 6.365, 5.038], [9.125, 7.295, 2.914], [5.699, 8.079, 8.804], [0.034, 1.343, 12.173], [7.061, 1.847, 9.153], [12.503, 3.086, 3.308], [12.301, 7.282, 0.953], [0.309, 3.033, 0.054], [8.998, 3.375, 9.192], [5.585, 9.697, 10.74], [7.942, 7.37, 9.507], [7.655, 12.839, 3.538], [8.745, 5.76, 0.998], [5.768, 4.951, 7.052], [11.478, 6.467, 3.125], [7.066, 6.248, 11.529], [5.359, 3.496, 9.803], [3.319, 3.896, 13.335], [0.491, 1.692, 3.724]], "Ge": [[13.602, 13.321, 3.626], [0.701, 10.311, 7.904], [13.715, 12.144, 13.85], [12.113, 9.868, 7.61], [7.129, 3.516, 2.884], [3.508, 2.57, 1.479], [12.713, 0.381, 6.356], [1.859, 6.589, 5.115], [1.439, 0.278, 8.991], [2.994, 11.205, 3.581], [4.596, 12.71, 10.055], [0.664, 8.239, 1.446], [10.658, 1.515, 3.751], [5.354, 13.382, 2.796], [6.928, 11.516, 5.526], [4.338, 2.316, 11.671], [8.558, 4.285, 11.425], [8.358, 7.483, 13.254], [1.629, 4.258, 9.577], [7.991, 5.331, 8.06], [11.92, 13.266, 8.479], [4.442, 2.681, 7.507], [7.704, 0.648, 5.26], [3.593, 6.007, 1.876], [3.997, 6.261, 8.225], [12.689, 7.883, 4.778], [13.327, 6.96, 8.656], [11.061, 5.144, 0.286], [8.052, 5.519, 4.357], [6.022, 8.525, 6.334], [11.459, 9.375, 13.819], [6.289, 9.365, 2.396]], "Se": [[6.655, 11.547, 9.606], [7.386, 2.707, 12.809], [0.851, 8.811, 4.491], [8.969, 1.949, 2.181], [0.814, 8.494, 9.614], [2.946, 7.917, 6.891], [13.351, 4.898, 9.873], [3.865, 4.079, 3.318], [8.169, 9.544, 6.04], [2.36, 4.23, 7.318], [3.498, 13.588, 4.222], [9.46, 5.895, 6.294], [4.015, 8.113, 2.791], [0.013, 12.372, 9.631], [9.753, 1.645, 5.948], [0.274, 12.473, 5.748], [6.121, 2.296, 4.832], [6.823, 9.185, 13.956], [5.459, 1.182, 1.201], [10.453, 11.414, 8.35], [0.258, 1.753, 7.649], [1.273, 5.844, 1.543], [4.693, 11.341, 1.636], [0.477, 11.616, 2.108], [4.749, 10.508, 5.729], [1.472, 13.463, 12.772], [3.194, 5.835, 10.452], [4.899, 5.619, 13.895], [7.016, 13.286, 7.112], [10.858, 4.508, 11.961], [13.406, 6.096, 6.331], [11.197, 7.903, 8.725], [1.378, 8.82, 13.137], [10.19, 8.406, 12.042], [3.424, 10.754, 10.813], [8.862, 11.854, 12.634], [10.817, 0.464, 10.286], [11.333, 9.676, 5.339], [11.235, 13.181, 3.396], [3.524, 13.563, 8.062]]}}, "run_times": ["melt and quench on a learned NEP in LAMMPS, and an anneal on PET-MAD-S 1.6, 6 runs (100 atoms): 1,172 to 1,209 s each on 4 vCPUs (AMD EPYC).", "r²SCAN+rVV10 relaxation in VASP, 6 runs (100 atoms): 481 to 2,086 s each on 16 vCPUs (AMD EPYC).", "r²SCAN response to a field in VASP, 4 runs (100 atoms): 2,099 to 3,176 s each on 16 vCPUs (AMD EPYC).", "r²SCAN+rVV10 force constants in VASP, 4 runs (100 atoms): 530 to 633 s each on 16 vCPUs (AMD EPYC, Intel Xeon).", "r²SCAN+rVV10 elastic constants in VASP, 6 runs (100 atoms): 686 to 1,064 s each on 16 vCPUs (AMD EPYC, Intel Xeon).", "HSE06 levels in VASP, 4 runs (100 atoms): 125 to 163 s each on 16 vCPUs (AMD EPYC).", "r²SCAN optical spectrum in VASP, 4 runs (100 atoms): 523 to 802 s each on 16 vCPUs (AMD EPYC, Intel Xeon)."]}